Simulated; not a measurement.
{"material": "amorphous SiO₂/largely crystalline HfO₂ with an oxide layer of 50% Sr and 50% Ti", "family": "dipole layers between amorphous silica and largely crystalline hafnia", "design": {"dopant": "Sr", "codopant": "Ti", "share": 50}, "added_cations_1e14_per_cm2": {"Sr": 3.63, "Ti": 3.63}, "method": "Learned potentials made this structure. NEP89 quenched the two films, and PET-MAD relaxed them, and then, with every mass set to 25 u, melted the middle of the stack at 5000 K, held it at 3200 K for 4.5 ps, cooled it to 1400 K in 9 ps and then to 100 K, and relaxed it. r²SCAN at 500 eV (PAW, Γ point, dipole correction) then relaxed it for up to 12 steps, towards 0.12 eV/Å. Atoms tagged 0 stayed where the potentials put them, and those tagged 2 moved as one body. The undoped stacks' and crystalline oxides' values were calculated beforehand in the DFT code, with the same PAW files. A threshold shift is the vacuum step of a blank, which is the same stack with a layer of HfO₂, less this stack's.", "check_against_measurements": "This method missed its check: for six elements, differences between mean shifts were 0.32 V off, where 0.25 was allowed and predicting no change gives 0.44. That supports a large change's direction, and not its size. The other quantities are unchecked. Measured with Sr alone, in other stacks: the most negative of five caps of unknown dose (Kirsch et al., Applied Physics Letters, 2008), whose shifts were 0.25 to 0.6 V in size (Sivasubramani et al., VLSI Symposium 2007). Measured with Ti alone, in other stacks: about +0.25 V for 1 nm of its oxide (Maeng et al., Applied Physics Letters 96, 082905, 2010).", "limits": "There is no silicon channel, gate metal or fixed charge, and the layer was put at the interface by hand. The potentials have no explicit long-range electrostatics. PET-MAD's energies favour large dipoles more than r²SCAN's do, so it probably exaggerates differences between layers. The slab's free faces can set its gap. The melt's height is fixed by an assumed volume for each oxide, which the added thickness mostly repeats.", "note": "This is one small glass. Its step scatters from glass to glass by 0.6 to 1.2 V, depending on the layer, so only the mean of many is a prediction. A state's shares are as the DFT code divides it among the atoms, and another division would give other shares.", "zero_of_the_shifts": "The blank only adds HfO₂ to HfO₂, which should shift nothing, yet its vacuum step lies 0.26 ± 0.05 V from that of the stack with no layer, for an unknown cause. So the zero of these shifts is unsure by about that much, and those from the blank were mostly more negative than the measured ones.", "threshold_shift_of_all_cells_V": {"mean": -0.597, "standard_error": 0.075, "cells": 128, "mean_from_the_stack_with_no_layer": -0.332}, "r2SCAN": {"vacuum_step_hafnia_less_silica_eV": -0.743, "slab_gap_eV": 2.88, "highest_filled_state_shares": {"O": 0.96, "Si": 0.0, "Hf": 0.04, "Ti": 0.0, "Sr": 0.0}, "lowest_empty_state_shares": {"O": 0.2, "Si": 0.01, "Hf": 0.02, "Ti": 0.77, "Sr": 0.01}, "threshold_shift_V": -1.163, "largest_force_left_eV_per_angstrom": 0.111, "dopants": {"Sr": {"effective_coordination_number": 6.1, "oxygen_bond_angstrom": 2.617, "share_of_its_oxygens_on_Si": 0.32, "share_of_its_oxygens_on_Hf": 0.68}, "Ti": {"effective_coordination_number": 4.53, "oxygen_bond_angstrom": 1.886, "share_of_its_oxygens_on_Si": 0.41, "share_of_its_oxygens_on_Hf": 0.41}}, "Si_O_Si_bridges": 42, "oxygens_on_one_Si": 12, "O_O_bonds": 0}, "structure_from_the_learned_potentials": {"cell_angstrom": [10.5, 10.5, 29.0], "elements": "O O O O O Si O Si O O O O Si O Si O Si O Si O O O O Si O Si Si Si O Si O O O Si O Si Si O Si Si O O Si O O Si O Si O O O O O O O Si Si O O O O Si O O O O O O Si O O Si O Hf O O O O Hf Hf O O Hf O O Hf O O Hf O Hf O O O O O Hf O Hf O O O O O O O Hf O O O Hf Hf Hf O O Hf O Hf Hf O O O Hf Hf Hf O O O O O O Hf Hf Hf O O Hf O O O O O O Hf O Ti Sr O Ti Sr O O O O O O Sr O Ti O Sr O O Ti", "tags": "00010111010101100110000000010110111000000010110111001100010111111011110112222121121122112121222212112222122121122112121222111122211211121111121211111111111111111111", "positions_angstrom": [[1.98, 3.914, 7.996], [7.871, 2.614, 8.113], [5.545, 5.747, 6.618], [4.426, 6.767, 9.245], [4.013, 0.08, 6.037], [1.078, 4.31, 11.769], [4.376, 4.517, 10.876], [10.277, 6.818, 11.635], [9.98, 6.447, 5.236], [4.838, 5.199, 13.465], [4.756, 4.007, 8.385], [5.205, 10.323, 12.638], [0.583, 4.335, 8.725], [5.689, 8.698, 10.628], [2.237, 8.516, 11.582], [0.914, 9.46, 8.975], [7.845, 2.907, 6.498], [5.523, 6.359, 15.74], [1.985, 0.021, 9.557], [8.814, 4.104, 5.977], [8.344, 1.584, 5.663], [6.611, 7.559, 8.295], [1.002, 4.284, 5.582], [5.262, 9.753, 6.654], [1.362, 9.98, 6.461], [8.335, 0.04, 6.185], [10.143, 5.045, 6.076], [10.373, 1.447, 11.436], [5.351, 8.254, 6.03], [2.653, 4.42, 17.815], [0.26, 2.937, 11.944], [2.798, 0.661, 8.289], [0.208, 5.475, 12.476], [5.063, 8.733, 12.14], [4.291, 0.933, 14.872], [9.176, 7.733, 5.874], [5.084, 4.227, 6.816], [10.095, 8.07, 7.171], [2.203, 3.553, 6.408], [0.196, 9.522, 7.526], [6.27, 3.27, 6.248], [4.989, 9.603, 8.24], [5.137, 1.244, 13.527], [9.394, 0.018, 7.44], [9.034, 1.397, 10.452], [4.999, 5.208, 9.567], [2.123, 1.965, 6.102], [4.149, 4.157, 12.445], [9.96, 0.655, 12.785], [6.552, 5.522, 9.95], [6.756, 10.362, 6.525], [8.835, 9.25, 5.256], [9.748, 7.9, 12.689], [1.522, 9.234, 12.799], [10.26, 2.956, 8.898], [2.582, 0.539, 6.69], [6.294, 7.138, 6.747], [2.892, 9.545, 10.48], [7.734, 7.048, 6.066], [2.185, 4.213, 16.242], [8.325, 3.846, 10.5], [7.822, 5.334, 10.94], [3.648, 7.94, 12.211], [1.186, 7.412, 10.982], [1.187, 0.997, 10.57], [10.331, 5.324, 7.678], [2.502, 4.216, 12.532], [1.07, 4.784, 10.2], [8.776, 2.686, 9.466], [4.58, 2.569, 12.744], [3.7, 4.014, 5.999], [5.345, 8.188, 9.124], [7.298, 2.412, 17.289], [1.727, 7.369, 22.237], [5.224, 0.686, 23.764], [10.476, 1.0, 21.938], [5.223, 3.493, 23.702], [1.99, 9.002, 15.288], [8.727, 2.119, 22.232], [3.176, 2.276, 15.988], [5.36, 7.606, 20.083], [1.724, 0.686, 23.759], [3.278, 1.266, 19.358], [0.092, 8.422, 17.622], [5.228, 8.746, 23.71], [5.227, 7.37, 22.241], [4.737, 10.019, 19.379], [7.047, 0.633, 18.973], [3.477, 10.035, 23.336], [1.723, 7.507, 20.125], [10.478, 10.037, 23.334], [8.705, 7.746, 20.091], [3.476, 1.001, 21.944], [8.727, 5.934, 23.762], [5.222, 5.933, 23.764], [6.98, 8.778, 21.759], [10.451, 0.999, 14.802], [10.476, 6.253, 21.942], [8.994, 1.041, 17.901], [6.489, 4.694, 18.466], [1.725, 5.933, 23.757], [3.476, 6.253, 21.942], [1.723, 3.493, 23.697], [6.976, 6.254, 21.949], [1.628, 1.941, 14.786], [3.47, 3.523, 21.747], [10.474, 4.782, 23.326], [8.044, 10.236, 16.582], [10.476, 8.773, 21.756], [9.086, 4.991, 19.693], [1.752, 9.614, 17.113], [3.472, 4.783, 23.328], [5.225, 2.119, 22.235], [8.704, 2.331, 20.04], [3.344, 8.298, 17.547], [6.978, 10.036, 23.34], [5.081, 2.156, 20.059], [1.725, 2.118, 22.228], [6.695, 9.298, 19.722], [1.729, 8.744, 23.705], [8.725, 3.495, 23.7], [10.471, 3.524, 21.743], [0.014, 3.591, 19.592], [7.846, 6.23, 18.93], [0.058, 8.707, 19.662], [9.548, 10.328, 19.341], [6.974, 3.527, 21.749], [6.976, 1.004, 21.95], [8.728, 8.745, 23.714], [3.202, 0.666, 17.28], [7.441, 5.512, 12.519], [6.974, 4.784, 23.333], [6.859, 2.73, 19.359], [3.499, 8.335, 19.534], [2.009, 9.937, 19.29], [8.731, 0.687, 23.761], [8.71, 8.308, 16.5], [1.648, 2.158, 20.102], [3.262, 2.925, 18.096], [0.652, 6.745, 14.946], [7.108, 8.265, 18.043], [3.485, 8.777, 21.754], [9.089, 2.398, 15.184], [8.727, 7.372, 22.242], [0.26, 0.528, 16.778], [0.568, 8.32, 14.16], [10.146, 4.69, 15.997], [5.006, 3.337, 15.994], [5.544, 4.894, 16.791], [8.02, 9.486, 13.144], [6.031, 7.902, 13.129], [8.787, 6.369, 17.266], [6.656, 1.522, 14.097], [9.054, 6.391, 10.625], [7.788, 7.454, 14.908], [3.928, 5.429, 17.664], [5.461, 10.006, 16.759], [10.031, 2.838, 17.85], [6.579, 6.252, 14.033], [7.262, 4.528, 15.313], [3.089, 6.652, 15.433], [1.425, 4.813, 18.748], [9.786, 9.405, 14.912], [7.282, 2.75, 15.447]]}, "structure_after_r2SCAN": {"cell_angstrom": [10.5, 10.5, 29.0], "elements": "O O O O O Si O Si O O O O Si O Si O Si O Si O O O O Si O Si Si Si O Si O O O Si O Si Si O Si Si O O Si O O Si O Si O O O O O O O Si Si O O O O Si O O O O O O Si O O Si O Hf O O O O Hf Hf O O Hf O O Hf O O Hf O Hf O O O O O Hf O Hf O O O O O O O Hf O O O Hf Hf Hf O O Hf O Hf Hf O O O Hf Hf Hf O O O O O O Hf Hf Hf O O Hf O O O O O O Hf O Ti Sr O Ti Sr O O O O O O Sr O Ti O Sr O O Ti", "tags": "00010111010101100110000000010110111000000010110111001100010111111011110112222121121122112121222212112222122121122112121222111122211211121111121211111111111111111111", "positions_angstrom": [[1.98, 3.914, 7.996], [7.871, 2.614, 8.113], [5.545, 5.747, 6.618], [4.386, 6.783, 9.173], [4.013, 0.08, 6.037], [0.996, 4.284, 11.748], [4.241, 4.61, 10.82], [10.207, 6.761, 11.493], [9.98, 6.447, 5.236], [4.74, 5.219, 13.39], [4.756, 4.007, 8.385], [4.995, 10.344, 12.448], [0.583, 4.335, 8.725], [5.676, 8.621, 10.629], [2.189, 8.424, 11.43], [0.914, 9.46, 8.975], [7.845, 2.907, 6.498], [5.448, 6.42, 15.63], [2.01, -0.003, 9.544], [8.814, 4.104, 5.977], [8.344, 1.584, 5.663], [6.611, 7.559, 8.295], [1.002, 4.284, 5.582], [5.262, 9.753, 6.654], [1.362, 9.98, 6.461], [8.335, 0.04, 6.185], [10.143, 5.045, 6.076], [10.373, 1.398, 11.356], [5.351, 8.254, 6.03], [2.465, 4.45, 17.546], [0.211, 2.89, 11.89], [2.798, 0.661, 8.289], [0.049, 5.425, 12.396], [4.94, 8.72, 12.094], [4.134, 0.955, 14.673], [9.176, 7.733, 5.874], [5.084, 4.227, 6.816], [10.095, 8.07, 7.171], [2.203, 3.553, 6.408], [0.196, 9.522, 7.526], [6.27, 3.27, 6.248], [4.989, 9.603, 8.24], [4.99, 1.253, 13.339], [9.394, 0.018, 7.44], [9.05, 1.339, 10.357], [4.942, 5.228, 9.526], [2.123, 1.965, 6.102], [4.043, 4.193, 12.371], [9.889, 0.58, 12.654], [6.509, 5.473, 9.856], [6.756, 10.362, 6.525], [8.835, 9.25, 5.256], [9.656, 7.903, 12.46], [1.425, 9.241, 12.539], [10.26, 2.956, 8.898], [2.582, 0.539, 6.69], [6.294, 7.138, 6.747], [2.925, 9.442, 10.362], [7.734, 7.048, 6.066], [2.039, 4.254, 15.964], [8.27, 3.784, 10.511], [7.772, 5.301, 10.847], [3.557, 7.855, 12.14], [1.152, 7.295, 10.863], [1.236, 0.98, 10.56], [10.331, 5.324, 7.678], [2.404, 4.25, 12.536], [1.069, 4.762, 10.192], [8.773, 2.672, 9.454], [4.465, 2.596, 12.567], [3.7, 4.014, 5.999], [5.329, 8.181, 9.106], [7.126, 2.445, 17.024], [1.52, 7.362, 21.941], [5.017, 0.679, 23.469], [10.269, 0.993, 21.642], [5.016, 3.486, 23.407], [1.88, 9.092, 15.027], [8.52, 2.112, 21.936], [3.012, 2.304, 15.757], [5.184, 7.595, 19.784], [1.517, 0.68, 23.464], [3.08, 1.269, 19.101], [-0.051, 8.418, 17.358], [5.021, 8.739, 23.415], [5.02, 7.363, 21.946], [4.548, 10.012, 19.118], [6.827, 0.647, 18.672], [3.27, 10.028, 23.04], [1.534, 7.504, 19.834], [10.271, 10.03, 23.038], [8.508, 7.744, 19.806], [3.269, 0.994, 21.649], [8.52, 5.927, 23.466], [5.015, 5.926, 23.469], [6.773, 8.771, 21.464], [10.27, 1.021, 14.652], [10.269, 6.246, 21.647], [8.798, 1.072, 17.664], [6.316, 4.686, 18.234], [1.518, 5.926, 23.462], [3.269, 6.246, 21.646], [1.516, 3.486, 23.402], [6.769, 6.247, 21.654], [1.45, 1.931, 14.59], [3.263, 3.516, 21.452], [10.267, 4.775, 23.031], [7.889, 10.292, 16.284], [10.269, 8.766, 21.461], [8.889, 5.003, 19.437], [1.605, 9.634, 16.868], [3.265, 4.776, 23.033], [5.018, 2.112, 21.94], [8.518, 2.324, 19.732], [3.183, 8.312, 17.272], [6.771, 10.029, 23.045], [4.876, 2.161, 19.771], [1.518, 2.111, 21.933], [6.517, 9.304, 19.443], [1.522, 8.737, 23.41], [8.518, 3.488, 23.405], [10.264, 3.517, 21.448], [-0.173, 3.613, 19.302], [7.673, 6.238, 18.651], [-0.119, 8.717, 19.389], [9.307, 10.299, 19.069], [6.767, 3.52, 21.454], [6.769, 0.997, 21.655], [8.521, 8.738, 23.418], [3.032, 0.685, 17.043], [7.352, 5.574, 12.387], [6.767, 4.777, 23.038], [6.656, 2.734, 19.102], [3.323, 8.321, 19.257], [1.81, 9.928, 19.026], [8.524, 0.68, 23.466], [8.588, 8.348, 16.289], [1.434, 2.158, 19.81], [3.052, 2.949, 17.84], [0.604, 6.791, 14.684], [6.964, 8.306, 17.755], [3.278, 8.77, 21.459], [8.918, 2.447, 14.925], [8.52, 7.366, 21.946], [0.077, 0.526, 16.589], [0.477, 8.375, 13.936], [9.997, 4.755, 15.684], [4.848, 3.354, 15.748], [5.371, 4.898, 16.587], [7.925, 9.463, 12.899], [5.871, 7.991, 13.181], [8.656, 6.387, 17.021], [6.517, 1.501, 13.873], [9.02, 6.308, 10.455], [7.771, 7.403, 14.69], [3.754, 5.446, 17.428], [5.305, 10.032, 16.516], [9.853, 2.868, 17.56], [6.509, 6.253, 13.949], [7.114, 4.566, 15.08], [3.024, 6.696, 15.135], [1.226, 4.848, 18.462], [9.653, 9.4, 14.706], [7.126, 2.775, 15.205]]}, "run_times": ["melt and quench of 2 cells with the learned potential PET-MAD, 64 runs (164 atoms): 2,207 to 5,026 s each on 4 vCPUs (AMD EPYC, Intel Xeon).", "r²SCAN relaxation, 128 runs (164 atoms): 118 to 1,129 s each on 16 vCPUs (AMD EPYC, Intel Xeon).", "HSE06 single point, 4 runs (164 atoms): 443 to 894 s each on 16 vCPUs (AMD EPYC, Intel Xeon)."]}